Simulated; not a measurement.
{"film": "amorphous InGaZnO₄", "defect": "one added H", "method": "Plane-wave PAW DFT in VASP 6.6.1, with the potentials In_d, Ga_d_GW, Zn, O and H, at 450 eV, in a periodic amorphous cell of about 72 metal atoms, made self-consistent at the one k-point (¼, ¼, ¼). Each run begins with a rough one in PBEsol, which in a charged cell gives a BRMIX warning, as it starts from neutral atoms. Every run is a single point at a structure that r²SCAN relaxed in our DFT code, in a cell that a learned potential had quenched. A defect's structure is a minimum from a search about one site. It needn't be the lowest there, nor its charge the stable one. The cell has one defect for about 100 O, and a uniform background cancels any charge. Its O are matched to the perfect film's by the least movement, which also names any vacant site, and a distance from the defect is from the nearest of that site and its H. r²SCAN and LAK are meta-GGAs, and HSE06 is a screened hybrid. A quadrupole coupling, as NMR sees it, is C_Q = eQV_zz/h, where V_zz is the largest principal value in size of the electric field gradient at the nucleus, with the atoms at rest and no spin. η is that tensor's asymmetry, from 0 to 1, and near 1 the sign of C_Q means little. Q is 2.85783 for ²H, −25.58 for ¹⁷O, 772 for ¹¹⁵In, 107 for ⁷¹Ga and 122 for ⁶⁷Zn, in mb (Pyykkö, Mol. Phys. 116, 1328, 2018), the last good to 8%. The cores are frozen, so their polarisation is left out. The atoms described are any H, any hydroxyl's O, the nearest metal to any H on metal and, where electrons are trapped, the nearby metal or pair of metals whose spheres gain most s electrons in r²SCAN. Beside an H, those must also match the metals that hold the electrons in our DFT code. If that leaves no O or no metal, the most changed one is added, which is that within 4 Å whose 1s level the defect moves most, up or down. In, Ga and Zn count as bonded to O within 2.65, 2.35 and 2.5 Å, and to H within 2.45, 2.2 and 2.25, and H to O within 1.3.", "film's_making": "The film is modelled by 8 cubic, periodic and stoichiometric cells of 168 atoms, with no surface and no hydrogen of their own. A learned potential cooled each from a melt, at 10 K/ps from 1,900 to 700 K, at no pressure. r²SCAN relaxed the cells to zero pressure, though a cube keeps a shear stress of about 1 GPa, and aged them: it put a vacancy (neutral, and +2) or a proton at each O, or a hydride beside each metal atom, relaxed, undid that and relaxed again, and kept any form that was over 0.04 eV lower with no O–O or metal–metal bond. A wider search can still find lower ones. A sputtered or ALD film isn't made so, and its structure may differ.", "known_errors": "Against PySCF's r²SCAN with all electrons in 11 small molecules, the gradients at In, Ga and Zn were on average 10 to 12% too small with the usual potentials, and 2 to 4% with semicore ones, which free the next s and p shells. With either they were about 4% too small at O, and 3% too large at H. In four cells of amorphous InGaZnO₄, semicore potentials raised In's by 10%, Ga's by 9% and Zn's by 4%. No value here is corrected for that. In five defects' cells with the usual potentials, a cutoff of 600 eV or four k-points moved an element's in r²SCAN by under 1% on average. No larger cell was tried, and no second code has repeated a film.", "lab_check": "Against seven measured couplings of Zn, Ga and O in crystalline oxides and hydroxides, r²SCAN's median miss was 20%, which misses our bar of 15%, LAK's 20% and HSE06's 18%. r²SCAN's were 20 to 26% too small at three Ga, 43% at the one Zn, and up to 17% too large at three O. With semicore potentials, which we tried afterwards, its median miss was 18%. We found none at In or H, or in a film.", "series": "Quadrupole couplings: added H atoms in amorphous InGaZnO₄", "cell": {"name": "cell 1, site 98", "atoms_with_no_defect": "In24 Ga24 Zn24 O96", "side_Å": 12.93, "film's_density_g/cm³": 5.84}, "charge": "+1", "hydrogen_is": "a hydroxyl", "atoms_within_4_Å_of_the_defect_or_described_below,_by_their_numbers_in_this_cell,_xyz_in_Å": "H 168: 0.00 0.00 0.00; O 96: -0.84 0.50 -0.07; O 83: 1.51 -1.22 -0.33; Zn 69: 0.47 -0.82 -2.12; In 4: -0.43 2.01 1.38; In 8: -2.37 -1.01 -0.40; O 77: -0.82 -2.06 -1.63; Ga 33: 2.11 -1.19 1.40; O 152: 2.11 0.57 1.89; O 158: -1.36 -2.33 1.05; Zn 68: 0.20 -2.95 -0.11; O 125: 1.18 2.72 0.25; O 93: -0.77 0.55 2.88; O 109: 0.24 0.91 -2.94; O 149: 1.03 -2.16 2.52; O 145: -2.79 0.27 -2.06; In 16: -1.00 -1.63 3.08; In 15: -1.58 1.89 -2.68; In 10: 3.05 1.92 0.53; Zn 58: 3.34 -0.92 -1.46; O 91: 2.23 -0.86 -3.07", "nuclei": [{"nucleus": "²H of atom 168", "is": "a hydroxyl's H", "neighbours_(and_how_many_O_each_metal_has)": "nearest O at 0.979 and 1.97 Å; its O has In at 2.13 Å (5 O), In at 2.19 Å (6 O)", "C_Q_MHz": {"r²SCAN": 0.252, "LAK": 0.251, "HSE06": 0.253}, "η": {"r²SCAN": 0.09, "LAK": 0.09, "HSE06": 0.09}}, {"nucleus": "¹⁷O of atom 96", "is": "a hydroxyl's O", "neighbours_(and_how_many_O_each_metal_has)": "In at 2.13 Å (5 O), In at 2.19 Å (6 O); H at 0.979 Å", "from_the_defect_Å": 0.98, "in_the_perfect_film": "Zn at 2.06 Å (4 O), In at 2.08 Å (5 O), In at 2.16 Å (6 O), In at 2.41 Å (6 O)", "moved_from_there_Å": 0.44, "in_the_perfect_film_in_r²SCAN": {"C_Q_MHz": -2.09, "η": 0.98}, "C_Q_MHz": {"r²SCAN": 6.06, "LAK": -6.32, "HSE06": 6.22}, "η": {"r²SCAN": 0.97, "LAK": 0.87, "HSE06": 0.92}}, {"nucleus": "⁶⁷Zn of atom 69", "is": "the most changed metal within 4 Å", "neighbours": "O at 1.85, 1.93, 2.00 and 2.11 Å; nearest metal Ga at 2.74 Å", "from_the_defect_Å": 2.32, "in_the_perfect_film": "O at 1.93, 1.95, 1.97 and 2.06 Å; nearest metal Ga at 2.89 Å", "moved_from_there_Å": 0.83, "in_the_perfect_film_in_r²SCAN": {"C_Q_MHz": -20.4, "η": 0.23}, "C_Q_MHz": {"r²SCAN": 31.7, "LAK": 32.1, "HSE06": -32.5}, "η": {"r²SCAN": 0.97, "LAK": 0.96, "HSE06": 0.99}}], "other_atoms_within_4_Å": {"columns": "the atom (and its neighbours), its distance from the defect in Å, C_Q in MHz in the perfect film in r²SCAN, the same here in r²SCAN, LAK and HSE06, and η here in r²SCAN", "rows": ["O 83 (GaZn3) 1.97 -3.39 -3.65 -3.46 -3.79 0.94", "In 4 (5 O) 2.48 266 276 272 289 0.20", "In 8 (6 O) 2.61 -133 128 126 134 0.48", "O 77 (In2Zn2) 2.75 -3.35 -2.08 -1.87 -2.21 0.91", "Ga 33 (4 O) 2.80 14.4 11.5 11.6 12.0 0.38", "O 152 (In2Ga) 2.89 3.97 3.67 3.37 3.88 0.41", "O 158 (In3Zn) 2.89 -1.92 -1.75 -1.72 -1.81 0.45", "Zn 68 (5 O) 2.96 -22.7 -22.9 -23.3 -23.8 0.28", "O 125 (In2Zn) 2.97 5.50 5.67 5.20 5.97 0.41", "O 93 (In2Ga) 3.03 5.10 4.98 4.58 5.27 0.42", "O 109 (InGaZn) 3.09 5.27 5.30 4.86 5.51 0.81", "O 149 (InGaZn) 3.48 5.58 5.38 5.07 5.60 0.35", "O 145 (In2Zn2) 3.48 -2.95 -3.50 -3.38 -3.67 0.24", "In 16 (6 O) 3.63 103 115 112 123 0.81", "In 15 (5 O, was 6 O) 3.64 266 284 282 300 0.26", "In 10 (5 O) 3.64 248 241 239 253 0.47", "Zn 58 (5 O, was 4 O) 3.76 16.6 18.6 19.1 19.2 0.63", "O 91 (InGaZn2, was InGaZn) 3.89 4.29 -2.71 -2.59 -2.85 0.27"]}, "run_times": ["r²SCAN ground state, with core levels and field gradients, in VASP, 2 runs (168 to 169 atoms): 577 to 1,144 s each on 16 vCPUs (AMD EPYC).", "LAK ground state, with core levels and field gradients, in VASP (169 atoms): 791 s on 16 vCPUs (AMD EPYC).", "HSE06 ground state, with core levels and field gradients, in VASP (169 atoms): 3,999 s on 16 vCPUs (AMD EPYC)."]}